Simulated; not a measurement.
{"molecule": "Lu(OH)3", "what": "How trihydroxolutetium ionises, takes up an electron and breaks into ions, in the gas", "formula": "H3LuO3", "ligands": {"OH": "hydroxo"}, "about": "Each species is calculated as one molecule in vacuum, in its lowest form found. Molecules are chosen to fill series, and some have never been made.", "series": ["The ions of M(OH)3, in the gas", "The ions of LuX3, in the gas", "The ions of Lu(OH)ₙ, in the gas", "Ions by the loss of OH from M(OH)3, in the gas", "Ions by the loss of X from LuX3, in the gas", "Ions by the loss of OH from Lu(OH)ₙ, in the gas"], "method": {"program": "PySCF 2.15.1, with density fitting. Our own code converges most of its orbitals, by direct minimisation, moves the atoms, and does some of its sums in a faster order.", "structures": "Relaxed in ωB97X-D3(BJ) and def2-TZVP (def2-SVP on C and H past 12 atoms), with core potentials beyond Kr, and with diffuse s and p functions for an anion. Differences of its forces gave the harmonic vibrations. Hirshfeld's charges and spins rest on spherical, spin-restricted Hartree–Fock atoms in their ground configurations, with fractional fillings.", "search": "A neutral's shapes, conformers and spins were searched with the learned potential OrbMol-v2, and then with DFT. Each ion was relaxed in its likely spins, first in def2-SVP, from the neutral's structure, from forms that the potential proposed and, with up to 8 atoms, from stretched and bent ones. It's the lowest form that any start reached, even if its bonds changed. Other isomers weren't searched for, and may lie lower.", "energies": "Differences of single points on those structures, with all electrons and scalar relativity (X2C), in x2c-TZVPPall with diffuse s, p and d functions (on H, x2c-TZVPall with a diffuse s). Each electronic state is the lowest found in ωB97X-D3(BJ), and the other methods start from it. Open shells are unrestricted, and so is a singlet where that was found to lower it. The main method is ωB97M-V, whose VV10 term is added after convergence, and B2GP-PLYP is a double hybrid. Each species has the spin that is lowest in ωB97M-V, unless all three other functionals put another lower. PBE0, and r²SCAN more so, tend to spread a hole or an extra electron too widely, which makes such ions too stable. An anion counts only if it holds its electron, in ωB97M-V and at its own structure, since the energy of one that doesn't depends on the basis.", "CCSD(T)": "On BHandHLYP's determinant of the same state, in x2c-QZVPPall with diffuse s to f functions (on H, x2c-TZVPPall with diffuse s and p). The empty orbitals are cut to the natural ones with fillings over about 10⁻⁴, and MP2 adds the rest. The valence is correlated, with the outer core of groups 1 to 12 and the filled d shell of groups 13 and 14. It isn't extrapolated to a complete basis.", "shared_terms": "Every method's value includes the same spin–orbit shift, from two-component X2C with Boettger's screening, in a split-valence basis, with 30% exact and 70% non-collinear Slater exchange, whose spin part is scaled where a transition metal's spin would otherwise change. In tests that scaling itself lowered a state by up to 0.14 eV (2% of an ionisation energy), and which states had it isn't recorded. The shift can also miss much of a degenerate level's lowering, which matters most in small radicals of heavy metals. Adiabatic values and thresholds are for 0 K, with the same unscaled zero-point energies. Vertical ones have none. An affinity is positive where the anion lies below the neutral.", "neutrals_whose_search_was_refined_in_PBE0-D3(BJ)_in_dft": ["Lu(OH)3", "Lu(OH)2", "OH"]}, "checks_against_measurements": ["On 24 measured vertical ionisation energies of transition metals' compounds (d⁰ and d¹⁰ halides and oxides, metallocenes and two carbonyls), ωB97M-V is off by a mean of 0.22 eV (2.3%), which passes the limit of 5% that was set beforehand, as do its trends. It had no case like this one, so this counts as unchecked.", "On 23 measured adiabatic ionisation energies of transition metals' compounds (small oxides, carbonyls, Cp compounds and three monofluorides), ωB97M-V is off by a mean of 0.22 eV (2.9%), which passes the limit of 5% that was set beforehand, as do its trends. It had no case like this one, so this counts as unchecked.", "On 36 measured adiabatic electron affinities of transition metals' compounds (mostly oxides and carbonyls, with only two halides), ωB97M-V is off by a mean of 0.20 eV (9.8%), which passes the limit of 12% that was set beforehand, as do its trends. It had no case like this one, so this counts as unchecked.", "On 14 measured vertical detachment energies (two thirds of them of metal halides' closed-shell anions), ωB97M-V is off by a mean of 0.13 eV (2.7%), but that is too few to judge. It gave no value for 1 more. Its mean signed error is -2.0%, and its largest is 0.22 eV. Its differences between related molecules are 17% off, and 5 of the 5 that are clearly not zero have the right sign. The other methods' mean errors are PBE0-D3(BJ) 11.1% on 14, r²SCAN-D4 15.0% on 14, B2GP-PLYP-D3(BJ) 5.4% on 14, CCSD(T) 1.2% on 14.", "On 16 measured thresholds of dissociative ionisation (of halomethanes, three hydrides and three carbonyls), ωB97M-V is off by a mean of 0.25 eV (2.1%), which passes the limit of 3% that was set beforehand, as do its trends. It had no case like this one, so this counts as unchecked.", "Vertical affinities and the other thresholds have no check of their own."], "check_of_the_search": "120 of these molecules, of up to 25 atoms, were drawn at random and calculated again from other starts, with twice the search. Of 63 main-group ones, 59 kept their ionisation energies and adiabatic affinity within 0.05 eV (about 0.5% of an ionisation energy), and in 1 a value changed by over 0.2 eV or only one search found the ion. Of 57 with a transition metal, 54 kept their ionisation energies and adiabatic affinity within 0.05 eV (about 0.5% of an ionisation energy), and in none a value changed by over 0.2 eV or only one search found the ion.", "check_in_a_second_code": "Psi4 1.11 repeated ωB97M-V's single points for 56 small molecules drawn at random, from its own first guess and with no search for the electronic state. Of 99 adiabatic ionisation energies and affinities, 88 agree within 0.02 eV (about 0.2% of an ionisation energy, or 1% of an affinity), and 9 differ by over 0.1 eV. In 8 of those Psi4's total energies are the higher, as they would be if it stopped in a higher state. The median difference is 0.3 meV. ", "ionisation": {"vertical_ionisation_energy": {"eV": {"ωB97M-V": 10.45, "PBE0-D3(BJ)": 9.88, "r²SCAN-D4": 9.41, "B2GP-PLYP-D3(BJ)": 10.37, "CCSD(T)": 10.74}, "agreement": "They agree on its sign, and span 1.33 eV (13% of ωB97M-V's).", "of_which_eV": {"spin–orbit": 0.0}}, "adiabatic_ionisation_energy": {"eV": {"ωB97M-V": 9.82, "PBE0-D3(BJ)": 9.55, "r²SCAN-D4": 9.38, "B2GP-PLYP-D3(BJ)": 9.88, "CCSD(T)": 10.0}, "agreement": "They agree on its sign, and span 0.62 eV (6% of ωB97M-V's).", "of_which_eV": {"zero-point": 0.0, "spin–orbit": 0.0}}, "the_ion's_relaxation_from_the_neutral's_structure_in_ωB97M-V_eV": -0.64, "the_orbital_that_is_emptied_in_ωB97M-V": {"percent_on": {"O 2p": 96}, "rms_radius_Å": 2.1, "without_that_electron_it_is_a": "doublet"}}, "attachment": {"vertical_electron_affinity": {"eV": {"ωB97M-V": 0.06, "PBE0-D3(BJ)": 0.28, "r²SCAN-D4": 0.31, "B2GP-PLYP-D3(BJ)": 0.17, "CCSD(T)": 0.17}, "agreement": "They agree on its sign, and span 0.25 eV (417% of ωB97M-V's).", "of_which_eV": {"spin–orbit": 0.0}}, "adiabatic_electron_affinity": {"eV": {"ωB97M-V": 0.36, "PBE0-D3(BJ)": 0.55, "r²SCAN-D4": 0.57, "B2GP-PLYP-D3(BJ)": 0.46, "CCSD(T)": 0.47}, "agreement": "They agree on its sign, and span 0.21 eV (58% of ωB97M-V's).", "of_which_eV": {"zero-point": 0.07, "spin–orbit": 0.0}}, "anion's_vertical_detachment_energy": {"eV": {"ωB97M-V": 0.56, "PBE0-D3(BJ)": 0.73, "r²SCAN-D4": 0.73, "B2GP-PLYP-D3(BJ)": 0.65, "CCSD(T)": 0.69}, "agreement": "They agree on its sign, and span 0.17 eV (30% of ωB97M-V's).", "of_which_eV": {"spin–orbit": 0.0}}, "the_ion's_relaxation_from_the_neutral's_structure_in_ωB97M-V_eV": -0.23, "the_extra_electron's_orbital_in_the_relaxed_anion_in_ωB97M-V": {"percent_on": {"Lu 6s": 46, "Lu 5d": 11, "beyond the free atoms' filled and partly filled shells": 38}, "rms_radius_Å": 2.9, "without_that_electron_it_is_a": "singlet"}}, "breaking": {"a_threshold_is": "The least energy that an electron has to bring, for two parts at rest in their lowest forms. An ion can appear later than that, since no barrier or rate of breaking is calculated, and attachment happens only at the molecule's resonances, which aren't calculated either. A negative threshold means that the step gives out energy. To break a bond into neutrals or an ion pair, an electron usually has to excite the molecule first, which can take several eV more than the energy given. Only the breaks that are listed were calculated, and another, such as one within a ligand or the loss of H2 or HX, may need less.", "breaks": [{"parts": [{"species": "Lu(OH)2", "name": "dihydroxolutetium", "spins": {"Lu(OH)2": "doublet", "Lu(OH)2⁺": "singlet", "Lu(OH)2⁻": "singlet"}, "in_ωB97M-V_eV": {"adiabatic ionisation energy": 6.03, "adiabatic electron affinity": 0.94}}, {"species": "OH", "name": "hydroxyl radical", "spins": {"OH": "doublet", "OH⁺": "triplet", "OH⁻": "singlet"}, "in_ωB97M-V_eV": {"adiabatic ionisation energy": 12.98, "adiabatic electron affinity": 1.7}}], "thresholds": [{"bond dissociation energy at 0 K": "Lu(OH)3 → Lu(OH)2 + OH", "eV": {"ωB97M-V": 5.19, "PBE0-D3(BJ)": 4.93, "r²SCAN-D4": 5.02, "B2GP-PLYP-D3(BJ)": 5.12, "CCSD(T)": 5.17}, "agreement": "They agree on its sign, and span 0.26 eV (5% of ωB97M-V's).", "of_which_eV": {"zero-point": -0.11, "spin–orbit": 0.01}}, {"dissociative ionisation": "e⁻ + Lu(OH)3 → Lu(OH)2⁺ + OH + 2 e⁻", "eV": {"ωB97M-V": 11.21, "PBE0-D3(BJ)": 11.04, "r²SCAN-D4": 11.11, "B2GP-PLYP-D3(BJ)": 11.23, "CCSD(T)": 11.24}, "agreement": "They agree on its sign, and span 0.20 eV (2% of ωB97M-V's).", "of_which_eV": {"zero-point": -0.07, "spin–orbit": 0.0}, "dissociation_energy_of_Lu(OH)3⁺_into_these_in_ωB97M-V_eV": 1.39}, {"dissociative ionisation": "e⁻ + Lu(OH)3 → Lu(OH)2 + OH⁺ + 2 e⁻", "eV": {"ωB97M-V": 18.16, "PBE0-D3(BJ)": 17.88, "r²SCAN-D4": 18.02, "B2GP-PLYP-D3(BJ)": 18.05, "CCSD(T)": 18.09}, "agreement": "They agree on its sign, and span 0.28 eV (2% of ωB97M-V's).", "of_which_eV": {"zero-point": -0.15, "spin–orbit": 0.01}, "dissociation_energy_of_Lu(OH)3⁺_into_these_in_ωB97M-V_eV": 8.34}, {"dissociative attachment": "e⁻ + Lu(OH)3 → Lu(OH)2⁻ + OH", "eV": {"ωB97M-V": 4.24, "PBE0-D3(BJ)": 4.11, "r²SCAN-D4": 4.29, "B2GP-PLYP-D3(BJ)": 4.25, "CCSD(T)": 4.12}, "agreement": "They agree on its sign, and span 0.18 eV (4% of ωB97M-V's).", "of_which_eV": {"zero-point": -0.16, "spin–orbit": 0.01}, "dissociation_energy_of_Lu(OH)3⁻_into_these_in_ωB97M-V_eV": 4.6}, {"dissociative attachment": "e⁻ + Lu(OH)3 → Lu(OH)2 + OH⁻", "eV": {"ωB97M-V": 3.48, "PBE0-D3(BJ)": 3.35, "r²SCAN-D4": 3.41, "B2GP-PLYP-D3(BJ)": 3.38, "CCSD(T)": 3.39}, "agreement": "They agree on its sign, and span 0.13 eV (4% of ωB97M-V's).", "of_which_eV": {"zero-point": -0.1, "spin–orbit": 0.01}, "dissociation_energy_of_Lu(OH)3⁻_into_these_in_ωB97M-V_eV": 3.84}, {"ion pair": "e⁻ + Lu(OH)3 → Lu(OH)2⁺ + OH⁻ + e⁻", "eV": {"ωB97M-V": 9.51, "PBE0-D3(BJ)": 9.46, "r²SCAN-D4": 9.5, "B2GP-PLYP-D3(BJ)": 9.49, "CCSD(T)": 9.46}, "agreement": "They agree on its sign, and span 0.05 eV (1% of ωB97M-V's).", "of_which_eV": {"zero-point": -0.06, "spin–orbit": 0.0}}]}], "notes": ["In ωB97M-V the lowest dissociative ionisation here is e⁻ + Lu(OH)3 → Lu(OH)2⁺ + OH + 2 e⁻, at 11.21 eV. It's the lowest in the other methods too.", "In ωB97M-V the lowest dissociative attachment here is e⁻ + Lu(OH)3 → Lu(OH)2 + OH⁻, at 3.48 eV. It's the lowest in the other methods too."]}, "structures": [{"species": "Lu(OH)3", "spin": "singlet", "in_ωB97X-D3(BJ)": {"parts": [{"part": "Lu", "count": 1, "Hirshfeld_charge_e": 0.95}, {"part": "OH", "count": 3, "distances_Å": {"Lu–O": 1.993}, "Hirshfeld_charge_e": -0.32}], "angles_degrees": {"O–Lu–O": [120]}, "zero_point_energy_eV": 1.01, "harmonic_wavenumbers_cm⁻¹": "62 149 150 198 275 282 415 415 427 604 605 632 4028 4028 4030", "atoms_Å": "Lu 0.000 0.000 0.000; O -1.144 -1.080 -1.224; H -1.690 -1.590 -1.812; O -0.747 1.621 0.888; H -1.105 2.392 1.315; O 1.889 -0.541 0.335; H 2.790 -0.801 0.493"}}, {"species": "Lu(OH)3⁺", "spin": "doublet", "⟨S²⟩_in_ωB97M-V": 0.76, "starts_relaxed": {"by the learned potential": 28, "by DFT": 7}, "in_ωB97X-D3(BJ)": {"parts": [{"part": "Lu", "count": 1, "Hirshfeld_charge_e": 1.23, "Hirshfeld_spin": -0.01}, {"part": "OH", "count": 2, "distances_Å": {"Lu–O": 2.053}, "Hirshfeld_charge_e": -0.01, "Hirshfeld_spin": 0.51}, {"part": "OH", "count": 1, "distances_Å": {"Lu–O": 1.915}, "Hirshfeld_charge_e": -0.21, "Hirshfeld_spin": 0.0}], "angles_degrees": {"O–Lu–O": [67, 119]}, "zero_point_energy_eV": 1.014, "harmonic_wavenumbers_cm⁻¹": "96 108 140 250 310 328 468 482 568 576 625 713 3857 3874 3964", "atoms_Å": "Lu 0.000 0.000 0.000; O -1.503 -0.104 -1.395; H -1.904 0.176 -2.227; O -1.033 1.759 -0.183; H -1.357 2.527 -0.669; O 1.816 -0.075 -0.601; H 2.674 -0.015 -1.021"}}, {"species": "Lu(OH)3⁻", "spin": "doublet", "⟨S²⟩_in_ωB97M-V": 0.75, "starts_relaxed": {"by the learned potential": 28, "by DFT": 7}, "in_ωB97X-D3(BJ)": {"parts": [{"part": "Lu", "count": 1, "Hirshfeld_charge_e": 0.14, "Hirshfeld_spin": 0.94}, {"part": "OH", "count": 3, "distances_Å": {"Lu–O": 2.042}, "Hirshfeld_charge_e": -0.38, "Hirshfeld_spin": 0.02}], "angles_degrees": {"O–Lu–O": [111]}, "zero_point_energy_eV": 0.944, "harmonic_wavenumbers_cm⁻¹": "104 110 110 181 187 211 243 246 250 526 526 543 3997 3998 4000", "atoms_Å": "Lu 0.000 0.000 0.000; O -1.641 -1.025 -0.653; H -1.959 -1.860 -0.984; O -0.036 1.930 -0.671; H -0.605 2.619 -1.002; O 1.721 -0.936 -0.584; H 2.610 -0.790 -0.894"}}], "run_times": ["ωB97X-D3(BJ) relaxations of a neutral species, with its vibrations, and its single points in four functionals and with spin–orbit coupling, and its ions at that structure, its Hartree–Fock orbitals and its dipole in small fields, in PySCF, 3 runs (2 to 7 atoms): 21 to 981 s each on 4 vCPUs (AMD EPYC).", "CCSD(T) in a quadruple-zeta basis, in PySCF, 9 runs (5 to 7 atoms): 69 to 831 s each on 8 vCPUs (AMD EPYC, Intel Xeon).", "search over the ions' shapes, conformers and spins, with the learned potential OrbMol-v2, 2 runs (5 to 7 atoms): 22 to 41 s each on 4 vCPUs (AMD EPYC).", "ωB97X-D3(BJ) relaxations of a cation, with its vibrations, and its single points in four functionals and with spin–orbit coupling, in PySCF, 3 runs (2 to 7 atoms): 16 to 2,406 s each on 4 vCPUs (AMD EPYC).", "ωB97X-D3(BJ) relaxations of an anion, with its vibrations, and its single points in four functionals and with spin–orbit coupling, in PySCF, 3 runs (2 to 7 atoms): 16 to 1,028 s each on 4 vCPUs (AMD EPYC).", "CCSD(T) in a quadruple-zeta basis, in PySCF, 3 runs (2 atoms): 8 s each on 4 vCPUs (AMD EPYC)."]}